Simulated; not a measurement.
{"step": "CHC* → CH* + C*", "face": "Mo₃Si(110)", "about": "Part of a network of reactions for the thermal atomic layer deposition of Mo3Si on itself. The slab was cut from the crystal at rev-vdW-DF2's lattice (a = 4.891 Å), and is 6.7 Å thick, with its lowest 44% of atoms held and Si outermost. In rev-vdW-DF2 it had the lowest surface energy of 15 endings of 5 low-index faces that aren't polar, each in its smallest cell, at chemical potentials midway between those of the film's equilibria with its two neighbouring solids. In rev-vdW-DF2's tests of this slab with Cl, CO and an adatom, a finer k-mesh than the energies' moved an energy of adsorption by up to 0.008 eV (0.5%), a wider cell (where the site was the same) by 0.005 eV (0.3%), and more held layers by 0.05 eV (3.1%), where the percentages are of those energies' mean size.", "method": "Plane-wave PAW DFT in our DFT code. rev-vdW-DF2 made the structures and vibrations, from starts that learned potentials proposed, and r²SCAN+rVV10, optB88-vdW and RPBE are single points on those structures. optB88-vdW is close kin to rev-vdW-DF2, so their agreement shows little, and RPBE has no dispersion, so it binds large fragments too weakly. A star marks what is adsorbed. Each fragment is alone in its cell on a clean face, where a film that grows is crowded and rough. Energies are electronic, with no zero-point energy unless they say so. The slab is Mo48Si24, with its lowest 32 atoms held, in a cell of 1.35 nm² by 22.5 Å, with a dipole correction. Its k-mesh is 2×2 shifted for structures and 3×3 shifted for energies, which are extrapolated from a Gaussian smearing of 0.2 eV. Each energy had a search for lower electronic states. rev-vdW-DF2's also tested for a magnet, and the other methods have spin only where it found one. Wavenumbers are with the slab held still, so by the reduced mass the stretch of a bond to one of its atoms is too low, by up to about half where that atom is much the lighter. Reactants and products are each at their lowest found, and apart, from runs that aren't among those timed here. Atoms count as bonded within 1.22 times the sum of their covalent radii plus 0.1 Å, and hollows of different stacking aren't told apart.", "search": "The learned potential PET-MAD began 18 scans and 40 guesses with the bonds half made, and refined the lowest, which it also tried at 24 other places. Another learned potential climbed from 32 copies of the lowest tops. DFT tried 1 of the lowest paths, and a lower one may exist. Moves between sites and conformers are taken to be faster than the step. One calculator jumped between all these structures, which is the likely cause of any warning on its trajectory's energy.", "known_errors": ["Against 15 barriers of small molecules on Ru, Rh, Ir and NiAl, derived from measurements (three are those of functionals that match molecular beams, one of them RPBE), the mean absolute error was 0.41 eV (46% of the mean size) in rev-vdW-DF2, 0.50 (55%) in r²SCAN+rVV10, 0.35 (39%) in optB88-vdW and 0.16 (18%) in RPBE. On average rev-vdW-DF2 put the 7 from the gas 0.56 eV (77%) too low, the 5 splittings on the surface 0.29 eV (31%) too low and the 3 recombinations 0.28 eV (22%) too high. In rev-vdW-DF2, 29 differences between them of over 0.2 eV (0.87 on average) were 58% off, and 86% had the right sign. So rev-vdW-DF2 missed our pass mark (0.2 eV and 25%, with differences under 50% off and 85% right in sign). RPBE met it. Trends between faces are barely tested. No measured case had a halogen, a precursor or a large ligand, or was on Mo or a silicide.", "A random 162 steps were searched again on PET-MAD alone, about three times as hard and from another seed. In rev-vdW-DF2 its top was over 0.1 eV lower (about 14% of a typical barrier) in 24, and that much higher in 11. Only 10 of the lower ones were converged saddles that lead to the products, and those were at most 0.5 eV lower.", "As a test of the program alone, VASP made r²SCAN+rVV10 single points on the same structures for 1099 steps of smaller fragments without spin. Its barriers differed from our DFT code's by a mean 0.004 eV (0.6% of their mean size), and by at most 0.03."], "outcome": "The top is a saddle that was converged on DFT's forces, with a negative curvature along its mode. DFT relaxations from its two sides gave the structures before and after it. Those could stop at 0.05 eV/Å, so either may be a shelf and no true minimum.", "top_above_the_reactants_eV": {"rev-vdW-DF2": 1.59, "r²SCAN+rVV10": 1.71, "optB88-vdW": 1.59, "RPBE": 1.49, "range": "0.22 eV, 14% of their mean size (0.12 eV without RPBE)"}, "reaction_energy_eV": {"rev-vdW-DF2": 0.88, "r²SCAN+rVV10": 0.97, "optB88-vdW": 0.89, "RPBE": 0.84, "range": "0.13 eV, 15% of their mean size (0.09 eV without RPBE)", "signs": "agree"}, "rates": {"about": "By transition-state theory, at kT/h over the highest in free energy of the top and the two sides, with no tunnelling, diffusion or count of equivalent paths. Where two fragments meet, a constant is per site, and is to be multiplied by both coverages. The adsorbate's atoms vibrate harmonically on a rigid slab, with imaginary modes and those under 50 cm⁻¹ raised to that, which understates the entropy of what is loosely bound.", "°C": [200, 300, 400], "forward": {"rev-vdW-DF2_zero_point_change_to_the_top_eV": -0.08, "rev-vdW-DF2_prefactor_over_the_top_at_300_°C_per_s": "1.4e+13", "log10_rate_constant_per_s": {"rev-vdW-DF2": [-3.1, -0.2, 1.9], "r²SCAN+rVV10": [-4.3, -1.2, 1.0], "optB88-vdW": [-3.1, -0.2, 1.9], "RPBE": [-2.0, 0.7, 2.6], "range": [2.3, 1.9, 1.6], "range_without_RPBE": [1.2, 1.0, 0.9]}}, "backward": {"rev-vdW-DF2_zero_point_change_to_the_top_eV": -0.01, "rev-vdW-DF2_prefactor_over_the_top_at_300_°C_per_s": "7.0e+12", "log10_rate_constant_per_s": {"rev-vdW-DF2": [5.4, 6.7, 7.7], "r²SCAN+rVV10": [5.1, 6.4, 7.4], "optB88-vdW": [5.5, 6.8, 7.7], "RPBE": [6.0, 7.2, 8.1], "range": [0.9, 0.8, 0.7], "range_without_RPBE": [0.4, 0.4, 0.3]}}}, "in_rev-vdW-DF2": {"apart": {"CHC*": "C to 2 Mo and 1 Si; C to 1 Mo and 1 Si", "CH*": "C to 2 Mo and 1 Si", "C*": "C to 3 Mo and 1 Si"}, "along_the_path": {"before": {"eV_against_the_top_on_the_structures_mesh": -1.28, "parting_C1–C2_Å": 1.37, "bonded": "C to 2 Mo and 1 Si; C to 1 Mo and 1 Si"}, "top": {"eV_against_the_top_on_the_structures_mesh": 0.0, "parting_C1–C2_Å": 2.11, "bonded": "C to 2 Mo and 2 Si; C to 2 Mo and 1 Si"}, "after": {"eV_against_the_top_on_the_structures_mesh": -0.34, "parting_C1–C2_Å": 2.82, "bonded": "C to 2 Mo and 1 Si (×2)"}}, "at_the_top": {"bonds_to_the_slab_Å": {"C1–Mo(s)": [2.0, 2.04], "C1–Si(s)": [2.15, 2.41], "C2–Si(s)": [1.88], "C2–Mo(s)": [2.12, 2.32]}, "own_bonds_Å": {"C2–H3": 1.09}, "bader_charge_e": -2.04, "bader_charges_e": {"C1": -1.0, "C2": -1.13, "H3": 0.09}, "work_function_eV": {"clean": 4.7, "with_it": 4.74}, "d_band_centre_of_the_bonded_atoms_when_clean_eV": -0.28, "largest_move_of_a_slab_atom_Å": 0.23, "wavenumbers_cm-1": "398i 246 316 455 510 584 749 801 3094", "structure_Å": "C1 0.00 0.00 0.81; C2 1.43 -1.54 1.00; H3 1.62 -1.42 2.07; Mo(s) -1.52 0.05 -0.49; Mo(s) 1.57 0.26 -0.46; Si(s) -0.13 -2.01 0.06; Si(s) -0.05 2.27 0.01; Mo(s) 2.34 -2.68 -0.53"}}, "run_times": ["a search for a fragment's poses with the learned potential PET-MAD (75 atoms): 116 s on 16 vCPUs (AMD EPYC).", "a search for a step's saddles with the learned potential PET-MAD (75 atoms): 319 s on 16 vCPUs (Intel Xeon).", "rev-vdW-DF2 search for a saddle and its ends in our DFT code, with the learned potential PET-MAD choosing the steps (75 atoms): 290 s on 16 vCPUs (AMD EPYC).", "rev-vdW-DF2 relaxation of a slab in our DFT code (72 atoms): 31 s on 16 vCPUs (AMD EPYC).", "rev-vdW-DF2 single point on a slab in our DFT code, with a search for lower electronic states, 3 runs (72 to 75 atoms): 19 to 362 s each on 16 vCPUs (AMD EPYC).", "r²SCAN+rVV10 single point on a slab in our DFT code, with a search for lower electronic states, 2 runs (72 to 75 atoms): 95 to 311 s each on 16 vCPUs (AMD EPYC, Intel Xeon).", "optB88-vdW single point on a slab in our DFT code, with a search for lower electronic states, 2 runs (72 to 75 atoms): 30 to 51 s each on 16 vCPUs (AMD EPYC).", "RPBE single point on a slab in our DFT code, with a search for lower electronic states, 2 runs (72 to 75 atoms): 39 to 146 s each on 16 vCPUs (AMD EPYC, Intel Xeon).", "searches for saddles and their ends with a learned potential, and not DFT (75 atoms): 21 s on one shared H100.", "rev-vdW-DF2 force constants of an adsorbate by finite differences in our DFT code (75 atoms): 357 s on 16 vCPUs (Intel Xeon)."]}